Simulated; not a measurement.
{"step": "cyclo[CH2CH2CH2CH2CH2CH]* → cyclo[CH2CH2CH2CH2CHCH]* + H*", "face": "Ti₅Si₃(0001)", "about": "Part of a network of reactions for the thermal atomic layer deposition of Ti5Si3 on itself. The slab was cut from the crystal at rev-vdW-DF2's lattice (a = 7.444, c = 5.105 Å), and is 7.7 Å thick, with its lowest 53% of atoms held and Si and Ti outermost. In rev-vdW-DF2 it had the lowest surface energy of 13 endings of 3 low-index faces that aren't polar, each in its smallest cell, at chemical potentials midway between those of the film's equilibria with its two neighbouring solids. It's a magnet in rev-vdW-DF2, with up to 0.3 μB on an atom, and the learned potentials that proposed its structures take no spin. In rev-vdW-DF2's tests of this slab with Cl, CO and an adatom, a finer k-mesh than the energies' moved an energy of adsorption by up to 0.005 eV (0.2%), and more held layers by 0.08 eV (3.8%), where the percentages are of those energies' mean size. The moments lie in the slab's held underside, and the calculated crystal has none. They vary by a few μB a cell with the method and the k-mesh, at little cost in energy. r²SCAN+rVV10 would make the clean slab a stronger magnet, and 10 meV an atom lower than without spin, but that state isn't used.", "method": "Plane-wave PAW DFT in our DFT code. rev-vdW-DF2 made the structures and vibrations, from starts that learned potentials proposed, and r²SCAN+rVV10, optB88-vdW and RPBE are single points on those structures. optB88-vdW is close kin to rev-vdW-DF2, so their agreement shows little, and RPBE has no dispersion, so it binds large fragments too weakly. A star marks what is adsorbed. Each fragment is alone in its cell on a clean face, where a film that grows is crowded and rough. Energies are electronic, with no zero-point energy unless they say so. The slab is Ti54Si36, with its lowest 48 atoms held, in a cell of 1.44 nm² by 27.5 Å, with a dipole correction. Its k-mesh is 2×2 shifted for structures and 3×3 shifted for energies, which are extrapolated from a Gaussian smearing of 0.2 eV. Each energy had a search for lower electronic states. rev-vdW-DF2's also tested for a magnet, and the other methods have spin only where it found one. Wavenumbers are with the slab held still, so by the reduced mass the stretch of a bond to one of its atoms is too low, by up to about half where that atom is much the lighter. Reactants and products are each at their lowest found, and apart, from runs that aren't among those timed here. Atoms count as bonded within 1.22 times the sum of their covalent radii plus 0.1 Å, and hollows of different stacking aren't told apart.", "search": "The learned potential PET-MAD began 18 scans and 40 guesses with the bonds half made, and refined the lowest, which it also tried at 24 other places. Another learned potential climbed from 32 copies of the lowest tops. DFT tried 5 of the lowest paths, and a lower one may exist. Moves between sites and conformers are taken to be faster than the step. One calculator jumped between all these structures, which is the likely cause of any warning on its trajectory's energy.", "known_errors": ["Against 15 barriers of small molecules on Ru, Rh, Ir and NiAl, derived from measurements (three are those of functionals that match molecular beams, one of them RPBE), the mean absolute error was 0.41 eV (46% of the mean size) in rev-vdW-DF2, 0.50 (55%) in r²SCAN+rVV10, 0.35 (39%) in optB88-vdW and 0.16 (18%) in RPBE. On average rev-vdW-DF2 put the 7 from the gas 0.56 eV (77%) too low, the 5 splittings on the surface 0.29 eV (31%) too low and the 3 recombinations 0.28 eV (22%) too high. In rev-vdW-DF2, 29 differences between them of over 0.2 eV (0.87 on average) were 58% off, and 86% had the right sign. So rev-vdW-DF2 missed our pass mark (0.2 eV and 25%, with differences under 50% off and 85% right in sign). RPBE met it. Trends between faces are barely tested. No measured case had a halogen, a precursor or a large ligand, or was on Mo or a silicide.", "A random 162 steps were searched again on PET-MAD alone, about three times as hard and from another seed. In rev-vdW-DF2 its top was over 0.1 eV lower (about 14% of a typical barrier) in 24, and that much higher in 11. Only 10 of the lower ones were converged saddles that lead to the products, and those were at most 0.5 eV lower.", "As a test of the program alone, VASP made r²SCAN+rVV10 single points on the same structures for 1099 steps of smaller fragments without spin. Its barriers differed from our DFT code's by a mean 0.004 eV (0.6% of their mean size), and by at most 0.03."], "outcome": "The top is a saddle that was converged on DFT's forces, with a negative curvature along its mode. DFT relaxations from its two sides gave the structures before and after it. Those could stop at 0.05 eV/Å, so either may be a shelf and no true minimum.", "top_above_the_reactants_eV": {"rev-vdW-DF2": 0.96, "r²SCAN+rVV10": 1.09, "optB88-vdW": 0.97, "RPBE": 1.07, "range": "0.13 eV, 13% of their mean size (0.13 eV without RPBE)"}, "reaction_energy_eV": {"rev-vdW-DF2": -0.72, "r²SCAN+rVV10": -0.69, "optB88-vdW": -0.67, "RPBE": -0.39, "range": "0.33 eV, 53% of their mean size (0.05 eV without RPBE)", "signs": "agree"}, "rates": {"about": "By transition-state theory, at kT/h over the highest in free energy of the top and the two sides, with no tunnelling, diffusion or count of equivalent paths. Where two fragments meet, a constant is per site, and is to be multiplied by both coverages. The adsorbate's atoms vibrate harmonically on a rigid slab, with imaginary modes and those under 50 cm⁻¹ raised to that, which understates the entropy of what is loosely bound.", "°C": [200, 300, 400], "forward": {"rev-vdW-DF2_zero_point_change_to_the_top_eV": -0.19, "rev-vdW-DF2_prefactor_over_the_top_at_300_°C_per_s": "8.9e+12", "log10_rate_constant_per_s": {"rev-vdW-DF2": [4.6, 6.1, 7.2], "r²SCAN+rVV10": [3.3, 5.0, 6.3], "optB88-vdW": [4.5, 6.0, 7.1], "RPBE": [3.4, 5.2, 6.4], "range": [1.3, 1.1, 0.9], "range_without_RPBE": [1.3, 1.1, 0.9]}}, "backward": {"rev-vdW-DF2_zero_point_change_to_the_top_eV": -0.05, "rev-vdW-DF2_prefactor_over_the_top_at_300_°C_per_s": "1.6e+13", "log10_rate_constant_per_s": {"rev-vdW-DF2": [-4.3, -1.2, 1.0], "r²SCAN+rVV10": [-5.3, -2.0, 0.3], "optB88-vdW": [-3.8, -0.8, 1.3], "RPBE": [-1.9, 0.8, 2.7], "range": [3.4, 2.8, 2.4], "range_without_RPBE": [1.5, 1.2, 1.0]}}}, "in_rev-vdW-DF2": {"apart": {"cyclo[CH2CH2CH2CH2CH2CH]*": "C to 3 Ti; H to 1 Ti (×3); C to 1 Ti (×2)", "cyclo[CH2CH2CH2CH2CHCH]*": "C to 3 Ti; H to 1 Ti (×3); C to 1 Si and 1 Ti; C to 1 Ti (×2)", "H*": "H to 3 Ti"}, "along_the_path": {"before": {"eV_against_the_top_on_the_structures_mesh": -0.81, "parting_C3–H4_Å": 1.14, "bonded": "C to 3 Ti; H to 1 Ti (×3); C to 1 Ti (×2)"}, "top": {"eV_against_the_top_on_the_structures_mesh": 0.0, "parting_C3–H4_Å": 1.81, "bonded": "C to 3 Ti; H to 1 Ti (×2); C to 1 Ti (×2); H to 1 Si and 1 Ti"}, "after": {"eV_against_the_top_on_the_structures_mesh": -0.37, "parting_C3–H4_Å": 2.65, "bonded": "C to 3 Ti; H to 1 Ti (×2); C to 1 Ti (×2); H to 1 Si and 2 Ti"}}, "at_the_top": {"bonds_to_the_slab_Å": {"C1–Ti(s)": [2.34, 2.42, 2.54], "H2–Ti(s)": [2.04], "C3–Ti(s)": [2.24], "H4–Si(s)": [1.79], "H4–Ti(s)": [1.82], "C15–Ti(s)": [2.49], "H17–Ti(s)": [1.97]}, "own_bonds_Å": {"C1–C3": 1.51, "C3–C6": 1.52, "C6–C9": 1.53, "C9–C12": 1.52, "C1–C15": 1.56, "C12–C15": 1.53, "C15–H17": 1.14}, "bader_charge_e": -1.06, "bader_charges_e": {"C1": -0.45, "C3": -0.21, "C6": 0.05, "C9": 0.05, "C12": 0.05, "C15": -0.03}, "work_function_eV": {"clean": 4.54, "with_it": 4.05}, "d_band_centre_of_the_bonded_atoms_when_clean_eV": 0.95, "moment_of_the_cell_μB": {"clean": 2.07, "with_it": 1.68}, "largest_move_of_a_slab_atom_Å": 0.2, "wavenumbers_cm-1": "477i 74 83 141 148 221 263 345 385 434 438 467 578 606 748 766 841 857 872 924 949 1003 1049 1062 1078 1114 1155 1176 1218 1235 1259 1284 1304 1316 1321 1333 1427 1436 1442 1456 1543 2487 2522 2910 2920 2933 2938 2964 2970 2974 3008", "structure_Å": "C1 0.00 0.00 1.56; H2 -0.95 0.60 1.73; C3 1.11 0.87 2.10; H4 2.39 1.71 1.14; H5 0.73 1.83 2.45; C6 2.15 0.28 3.05; H7 2.64 1.12 3.58; H8 2.95 -0.24 2.49; C9 1.53 -0.71 4.04; H10 0.76 -0.21 4.65; H11 2.29 -1.10 4.72; C12 0.91 -1.85 3.23; H13 1.69 -2.33 2.63; H14 0.49 -2.63 3.89; C15 -0.22 -1.34 2.33; H16 -1.13 -1.20 2.93; H17 -0.55 -2.25 1.72; Ti(s) -0.11 -1.72 -0.13; Ti(s) -1.64 0.85 -0.18; Ti(s) 1.41 0.83 -0.11; Si(s) 3.75 2.21 0.08"}}, "doubts": ["Some of these results are doubtful; see the notes after them."], "notes_on_the_results": {"doubts": ["cyclo[CH2CH2CH2CH2CH2CH]* has no spin in r²SCAN+rVV10, which would make the slab a stronger magnet. Its energy includes rev-vdW-DF2's change with spin less the clean slab's, of -0.03 eV.", "cyclo[CH2CH2CH2CH2CH2CH]* had the program's warning on its electronic state: unconfirmed state.", "cyclo[CH2CH2CH2CH2CHCH]* has no spin in r²SCAN+rVV10, which would make the slab a stronger magnet. Its energy includes rev-vdW-DF2's change with spin less the clean slab's, of -0.02 eV.", "cyclo[CH2CH2CH2CH2CHCH]* had the program's warning on its electronic state: unconfirmed state.", "H* has no spin in r²SCAN+rVV10, which would make the slab a stronger magnet. Its energy includes rev-vdW-DF2's change with spin less the clean slab's, of -0.03 eV.", "H* had the program's warning on its electronic state: changed order, unconfirmed state.", "The top has no spin in r²SCAN+rVV10, which would make the slab a stronger magnet. Its energy includes rev-vdW-DF2's change with spin less the clean slab's, of -0.04 eV.", "The top had the program's warning on its electronic state: changed order, unconfirmed state."]}, "run_times": ["a search for a fragment's poses with the learned potential PET-MAD (107 atoms): 692 s on 16 vCPUs (Intel Xeon).", "a search for a step's saddles with the learned potential PET-MAD (107 atoms): 822 s on 16 vCPUs (AMD EPYC).", "rev-vdW-DF2 search for a saddle and its ends in our DFT code, with the learned potential PET-MAD choosing the steps, 2 runs (107 atoms): 1,405 to 5,619 s each on 16 vCPUs (AMD EPYC, Intel Xeon).", "rev-vdW-DF2 relaxation of a slab in our DFT code (90 atoms): 360 s on 16 vCPUs (AMD EPYC).", "rev-vdW-DF2 single point on a slab in our DFT code, with a search for lower electronic states, 4 runs (90 to 107 atoms): 78 to 3,225 s each on 16 vCPUs (AMD EPYC, Intel Xeon).", "r²SCAN+rVV10 single point on a slab in our DFT code, with a search for lower electronic states, 2 runs (90 to 107 atoms): 168 to 210 s each on 16 vCPUs (AMD EPYC, Intel Xeon).", "optB88-vdW single point on a slab in our DFT code, with a search for lower electronic states (90 atoms): 2,312 s on 16 vCPUs (Intel Xeon).", "RPBE single point on a slab in our DFT code, with a search for lower electronic states (90 atoms): 973 s on 16 vCPUs (AMD EPYC).", "searches for saddles and their ends with a learned potential, and not DFT (107 atoms): 28 s on one shared H100.", "rev-vdW-DF2 single point on a slab in our DFT code, with a search for lower electronic states (107 atoms): 1,440 s on 32 vCPUs (Intel Xeon).", "optB88-vdW single point on a slab in our DFT code, with a search for lower electronic states (107 atoms): 559 s on 32 vCPUs (AMD EPYC).", "RPBE single point on a slab in our DFT code, with a search for lower electronic states (107 atoms): 520 s on 32 vCPUs (AMD EPYC).", "rev-vdW-DF2 force constants of an adsorbate by finite differences in our DFT code, 3 runs (107 atoms): 1,731 to 2,683 s each on 16 vCPUs (AMD EPYC, Intel Xeon)."]}